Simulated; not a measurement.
{"formula": "C14H10Cl4Fe2N8", "space_group": "P2_1/c", "property": "magnetic ground state among collinear orders", "method": {"name": "r²SCAN+rVV10", "program": "dft", "known_error": "On insulators without a U in our tests, it told rightly whether a magnet has a net moment or is an antiferromagnet in 124 of 135, missed measured ordered moments by 0.4 μB on average, and gave an order to 9 of 22 that really have none. Its competing phases and elements may have used any of our builds. Put on one zero, their energies agreed within 0.13 meV per atom in nine of ten, but about one magnetic run in fifty ended in another state."}, "notes": ["The moments are spins alone, and a site's is that within a sphere whose radius is about 0.4 of its atom's shortest bond.", "A label such as Cl1 counts that element's sites, in the structure's order.", "Without a U, the gap in r²SCAN+rVV10 of a compound with moments on an open d shell can be several times too narrow."], "caution": "Some of these results are doubtful; see the notes after them.", "values": {"magnetic_order": "antiferromagnetic", "kind_of_order_is_decided_in_this_method": false, "net_moment_μB_per_formula_unit": 0.0, "site_moments_μB": {"Fe": [3.43, -3.43], "Cl1": [0.06, -0.06], "Cl2": [0.1, -0.1]}, "list_of_orders": [{"order": "the ground state's order (spins opposed in none of the Fe–Fe pairs at 3.65 Å, all at 7.55 Å and all at 8.72 Å)", "energy_meV_per_magnetic_atom": -0.5}, {"order": "spins opposed in none of the Fe–Fe pairs at 3.65 Å, all at 7.55 Å and none at 8.72 Å", "energy_meV_per_magnetic_atom": -0.5}, {"order": "spins opposed in none of the Fe–Fe pairs at 3.65 Å, none at 7.55 Å and all at 8.72 Å", "energy_meV_per_magnetic_atom": -0.1}, {"order": "parallel spins", "energy_meV_per_magnetic_atom": 0}, {"order": "spins opposed in all of the Fe–Fe pairs at 3.65 Å, all at 7.55 Å and all at 8.72 Å", "energy_meV_per_magnetic_atom": 4.3}]}, "structure": {"cell": {"a": 14.343, "b": 9.038, "c": 6.548, "beta": 92.65}, "sites": [["Fe", "4e", 0.231, 0.1603, 0.1915], ["C", "4e", 0.0357, 0.5469, 0.546], ["C", "4e", 0.1592, 0.6456, 0.6713], ["C", "4e", 0.2558, 0.6636, 0.7414], ["C", "4e", 0.2964, 0.6977, 0.2728], ["C", "4e", 0.3909, 0.691, 0.3241], ["C", "4e", 0.3957, 0.5449, 0.8132], ["C", "4e", 0.4418, 0.6782, 0.8429], ["N", "4e", 0.0206, 0.6896, 0.5881], ["N", "4e", 0.0977, 0.7451, 0.165], ["N", "4e", 0.1248, 0.5134, 0.5997], ["N", "4e", 0.3041, 0.5367, 0.7636], ["H", "4e", 0.0393, 0.2507, 0.9444], ["H", "4e", 0.2544, 0.5985, 0.2523], ["H", "4e", 0.424, 0.5843, 0.3487], ["H", "4e", 0.4315, 0.0605, 0.328], ["H", "4e", 0.4838, 0.1801, 0.6207], ["Cl", "4e", 0.1487, 0.1327, 0.5458], ["Cl", "4e", 0.3352, 0.1838, 0.8962]], "relaxed_in": "r²SCAN+rVV10", "starting_structure": "a measured one from the Crystallography Open Database"}, "ground_state": {"method": "r²SCAN+rVV10", "program": "dft", "energy_above_hull_meV_per_atom": 189}, "notes_on_the_results": {"notes": ["The formula unit of a net moment is C7H5Cl2FeN4.", "By their coarse meshes of k-points, the list's energies can be several meV off.", "Its volume ends 5% smaller than in the measured structure from which it began. The calculation leaves out thermal and zero-point expansion.", "The magnetic order is undecided, since the lowest states are too close to rank with confidence. One of them has a net moment of 4.0 μB per formula unit, and the values are for another. Spins are parallel out to 6.55 Å, and opposed in all of the Fe–Fe pairs at 7.55 Å and in all at 8.09 Å. The spins form alternating (100) layers, 6.6 to 7.7 Å apart.", "This is the lowest state found from 15 collinear starts. The list's distances and energies, per Fe, are from rougher runs with fewer k-points, on the structure relaxed from parallel spins. With the full k-points, and relaxed only where that promised a gain, this state lies 0.5 meV per Fe below parallel spins. Relaxing this order promised next to no gain, so its structure is the one to which the parallel start relaxed. In the rougher runs, an opposed order at +1.9 meV per Fe has a gap in r²SCAN+rVV10 that is 0.09 eV wider than parallel spins'. The list leaves out further states, from +1.8 up."]}}